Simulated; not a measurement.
{"formula": "BaMg2AgAu4", "space_group": "R-3m", "property": "plasma frequency and Fermi velocity", "method": {"name": "r²SCAN", "program": "The DFT code and BoltzTraP2 26.3.1", "known_error": "In our tests on 28 metals, its plasma frequencies missed the measured ones by 13% in the median and were mostly too high, most of all in the magnets Fe and FeSn, at 1.7 and 2.6 times the measured."}, "notes": ["BoltzTraP2 interpolated the bands from 319 irreducible k-points. The sums over the Fermi surface are at 300 K, without spin–orbit coupling. The plasma frequency is Drude's, unscreened. All electrons are taken to have one mean free path λ, which isn't calculated. Correlations that make electrons heavier are left out."], "structure": {"cell": {"a": 4.619, "c": 29.192}, "sites": [["Ba", "3a", 0, 0, 0], ["Mg", "6c", 0, 0, 0.2273], ["Ag", "3b", 0, 0, 0.5], ["Au", "6c", 0, 0, 0.127], ["Au", "6c", 0, 0, 0.4055]], "relaxed_in": "r²SCAN", "starting_structure": "a calculated one from the Alexandria database"}, "values": {"plasma_frequency_eV": 4.5, "rms_fermi_velocity_1e5_m_per_s": 7.65, "resistivity_times_mean_free_path_1e-16_ohm_m2": 19.9, "lowest_plasma_frequency_eV": 2.11, "highest_plasma_frequency_eV": 5.31, "resistivity_times_mean_free_path_along_best_axis_1e-16_ohm_m2": 14.9, "resistivity_times_mean_free_path_along_worst_axis_1e-16_ohm_m2": 60.6}, "ground_state": {"method": "r²SCAN", "program": "dft", "energy_above_hull_meV_per_atom": 105, "magnetic_order": "none"}, "notes_on_the_results": {"notes": ["The plasma frequency is 5.31 eV in the ab plane and 2.11 along c, with a root mean square of 4.50. On their own k-mesh, these sums have 0.30 states per eV and atom at the Fermi level.", "The resistivity times λ is 14.9 × 10⁻¹⁶ Ω m² in the ab plane and 60.6 along c, with a harmonic mean of 19.9."]}, "run_times": {"this_property": ["r²SCAN single point with band energies (8 atoms, 338 k-points, bands at 50 k-points): 24 s on 4 vCPUs (Intel Xeon).", "r²SCAN single point with band energies, 4 runs (8 atoms, 338 k-points): from 8 s (bands at 144 k-points) to 28 s (bands at 320 k-points) on 16 vCPUs, summing to 75 s.", "BoltzTraP2, band interpolation and Boltzmann transport, 3 runs (8 atoms, 5 bands): from 12 s (144 irreducible k-points) to 13 s (50 irreducible k-points) on 4 vCPUs (AMD EPYC), summing to 37 s.", "Together these used 24 vCPU-minutes."]}}